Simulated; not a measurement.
{"formula": "Gd0.667Y2.333GaO6", "space_group": "Cmc2_1", "property": "random alloy", "of": {"alloy": "(Gd1-xYx)3GaO6", "x": 0.778}, "method": {"name": "r²SCAN on a special quasirandom cell of 60 atoms, at 0 K and without the entropy of mixing; the gap is HSE06's without spin–orbit coupling, from that cell's highest filled level to its lowest empty one", "program": "The DFT code, and icet 4.0 for the arrangement", "known_error": "In our tests on crystals other than halides to which it gave 4 to 6 eV, HSE06 missed 14 measured band gaps by 0.4 eV on average, nearly always too narrow, and 28 edges of absorption by as much, either way."}, "notes": ["The gap is that of one small arrangement, whose outermost levels may lie on a few atoms, so it can differ in a larger cell.", "r²SCAN can choose the wrong magnetic order for an end member, or give one to a crystal that really has none.", "The cell holds only 4 Gd atoms, so it is a rough stand-in for a random alloy.", "The distances are means over each shared site's 7 nearest atoms.", "Gd is spread evenly over 2 kinds of site, though real atoms may prefer one."], "values": {"band_gap_eV": 5.4, "mixing_energy_meV_per_atom": 1.1, "interaction_parameter_eV_per_shared_site": 0.021, "formation_energy_eV_per_atom": -3.426, "net_spin_moment_μB_per_atom": 0.0, "mean_sizes_of_spin_moments_in_atomic_spheres_μB": {"Gd": 6.84}, "density_g_per_cm3": 5.93, "volume_Å3_per_atom": 13.39, "volume_above_vegards_law_percent": 0.0, "mean_nearest_neighbour_distances_Å": {"Gd–O": 2.38, "Y–O": 2.36}}, "structure": {"cell": {"a": 8.879, "b": 11.131, "c": 5.419}, "sites": [[{"Gd": 0.222, "Y": 0.778}, "4a", 0, 0.1024, 0], [{"Gd": 0.222, "Y": 0.778}, "8b", 0.1933, 0.3945, 0.0464], ["Ga", "4a", 0, 0.3068, 0.5784], ["O", "4a", 0, 0.2846, 0.2429], ["O", "4a", 0, 0.4599, 0.7201], ["O", "8b", 0.1571, 0.2363, 0.7555], ["O", "8b", 0.1601, 0.0164, 0.2741]], "relaxed_in": "r²SCAN", "starting_structure": "one between the relaxed Gd3GaO6 and Y3GaO6, both begun in the structure of Gd3GaO6, which is a measured one from the Crystallography Open Database"}, "ground_state": {"method": "r²SCAN", "program": "dft", "energy_above_hull_meV_per_atom": 1}, "notes_on_the_results": {"notes": ["The cell's spins were started in the antiferromagnetic order that was found for Gd3GaO6. No other start was tried, so a lower state may exist, and a real alloy's spins may be disordered. The mixing energy is taken from each end member's own lowest state, which for Y3GaO6 has no moments.", "The structure is the supercell's average, in Gd3GaO6's symmetry, and the atoms lie up to 0.04 Å from its sites. A learned potential took the relaxation's first steps, and DFT finished it.", "The formation energy is relative to ferromagnetic hcp Gd, hcp Y (ferromagnetic in r²SCAN, unlike the real metal; the moments lower that metal by about 40 meV per Y atom), α-Ga and O₂ molecules."]}, "run_times": {"this_property": ["r²SCAN single point, 4 runs (20 atoms, spin-polarised): from 27 s (48 k-points, light settings) to 72 s (175 k-points) on 4 vCPUs, summing to 2.8 min.", "r²SCAN single point, 18 runs (spin-polarised): from 11 s (20 atoms, 48 k-points, light settings) to 34 s (20 atoms, 175 k-points) on 16 vCPUs (AMD EPYC), summing to 4.9 min.", "r²SCAN single point (20 atoms, 175 k-points, spin-polarised): 4 s on one H100 GPU.", "r²SCAN relaxation (20 atoms, 48 k-points, spin-polarised, 5 steps): 53 s on 4 vCPUs (Intel Xeon 6975P-C).", "r²SCAN single point with band energies (20 atoms, 175 k-points, bands at 78 k-points, spin-polarised): 5 s on one H100 GPU.", "r²SCAN single point with band energies (20 atoms, 175 k-points, bands at 10 k-points, spin-polarised): 52 s on 16 vCPUs (AMD EPYC).", "The learned potential PET-MAD, first guess at the structure, which DFT may not use (20 atoms): 13 s on 4 vCPUs (AMD EPYC).", "r²SCAN single point, 2 runs (20 atoms): 26 s (48 k-points, spin-polarised) and 29 s (180 k-points) on 4 vCPUs (AMD EPYC).", "r²SCAN single point (60 atoms, 60 k-points, spin-polarised): 2.8 min on 16 vCPUs (AMD EPYC).", "r²SCAN relaxation, 2 runs (5 steps): 11 s (20 atoms, 48 k-points) and 1.9 min (60 atoms, 18 k-points, spin-polarised) on 16 vCPUs.", "r²SCAN single point with band energies, 3 runs: from 12 s (20 atoms, 48 k-points, bands at 67 k-points) to 4.8 min (60 atoms, 60 k-points, bands at 65 k-points, spin-polarised) on 16 vCPUs, summing to 8.5 min.", "r²SCAN single point with band energies (20 atoms, 48 k-points, bands at 16 k-points): 17 s on 4 vCPUs (AMD EPYC).", "The learned potential PET-OMat, relaxations of the shaken end members, with the choice of their supercell (60 atoms): 38 s on 4 vCPUs (AMD EPYC).", "icet and the learned potential PET-OMat, search for a special quasirandom structure, and its relaxation to start DFT from (60 atoms): 39 s on 4 vCPUs (AMD EPYC).", "HSE06 single point with band energies (60 atoms, 8 k-points, bands at 1 k-point, spin-polarised): 90 s on 32 vCPUs (AMD EPYC).", "Together these used 6.3 vCPU-hours and 8 s of an H100.", "Its runs, timed or not, include those on its pure end members."]}}